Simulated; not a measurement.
{"formula": "AgPtPuO6", "space_group": "P-31c", "property": "magnetic ground state among collinear orders", "method": {"name": "r²SCAN", "program": "dft", "known_error": "On compounds of Ce, Yb and the actinides in our tests, it told rightly whether a magnet has a net moment or is an antiferromagnet in 29 of 41, and gave moments to 30 of 43 that have no magnetic order."}, "notes": ["The moments are spins alone, and a site's is that within a sphere whose radius is about 0.4 of its atom's shortest bond.", "The values with spin–orbit coupling rest on a further run, with no atom moved and the spins started along c. All the others leave it out. A small change in an actinide's spin doesn't show that the coupling matters little.", "A partly filled 5f shell has several states in r²SCAN, and a calculation can end in one that is up to 0.1 eV per atom above the lowest, with another gap and another ranking of the magnetic orders.", "The moments on plutonium are the spins alone, without the orbital moment, which opposes the spin and is usually as large or larger. The real moments on plutonium, and their order, may be quite different, or they may vanish.", "r²SCAN puts the filled 5f levels of plutonium too high and the empty ones too low, so the real gap may be much wider than r²SCAN's, as it was by 1.5 to 2 eV in our tests of three dioxides.", "The ground state's band edges weren't searched for again with spin–orbit coupling, so its gap with that may be too wide. The ground state's two gaps alone don't show whether spin–orbit coupling has inverted the bands."], "caution": "Some of these results are doubtful; see the notes after them.", "structure": {"cell": {"a": 5.261, "c": 10.129}, "sites": [["Ag", "2b", 0, 0, 0], ["Pt", "2c", "1/3", "2/3", 0.25], ["Pu", "2d", "2/3", "1/3", 0.25], ["O", "12i", 0.0036, 0.3554, 0.1415]], "relaxed_in": "r²SCAN", "starting_structure": "a calculated one from the Alexandria database"}, "values": {"magnetic_order": "antiferromagnetic", "kind_of_order_is_decided_in_this_method": true, "net_moment_μB_per_formula_unit": 0.0, "site_moments_μB": {"Pu": [1.49, -1.49], "O": [0.09, -0.09]}, "with_spin_orbit": {"sizes_of_spin_moments_μB": {"Pu": 1.25}}, "without_it_on_the_same_k_points": {"sizes_of_spin_moments_μB": {"Pu": 1.49}}, "list_of_orders": [{"order": "the ground state's order (spins opposed in 2/3 of the Pu–Pu pairs at 5.26 Å and 1/3 at 5.91 Å)", "energy_meV_per_magnetic_atom": -3.8}, {"order": "spins opposed in 2/3 of the Pu–Pu pairs at 5.26 Å and half at 5.91 Å", "energy_meV_per_magnetic_atom": -3.7}, {"order": "spins opposed in 2/3 of the Pu–Pu pairs at 5.26 Å and 2/3 at 5.91 Å", "energy_meV_per_magnetic_atom": -3.5}, {"order": "spins opposed in none of the Pu–Pu pairs at 5.26 Å and all at 5.91 Å", "energy_meV_per_magnetic_atom": -3.3}, {"order": "parallel spins", "energy_meV_per_magnetic_atom": 0}]}, "ground_state": {"method": "r²SCAN", "program": "dft", "energy_above_hull_meV_per_atom": 120}, "notes_on_the_results": {"notes": ["By their coarse meshes of k-points, the list's energies can be several meV off.", "Spins are opposed in 2/3 of the Pu–Pu pairs at 5.26 Å and in 1/3 at 5.91 Å. The spins form (100) layers 1.5 to 3.0 Å apart, two up and two down.", "This is the lowest state found from seven collinear starts. The list's distances and energies, per Pu, are from rougher runs with fewer k-points, on the structure relaxed from parallel spins. With the full k-points, and relaxed only where that promised a gain, this state lies 3.8 meV per Pu below parallel spins. Relaxing this order promised next to no gain, so its structure is the one to which the parallel start relaxed. The list leaves out further states, from −1.8 up."]}}